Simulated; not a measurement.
{"material": "amorphous Si₀.₆La₀.₄O₁.₈ on monolayer MoTe₂", "family": "amorphous insulators on monolayer channels", "design": {"channel": "MoTe2", "host": "Si", "guest": "La", "share": 0.4, "nitrogen": 0}, "what": "one cell of amorphous Si₀.₆La₀.₄O₁.₈", "formula": "La16O72Si24", "method": "Quenched from the melt with the learned potential PET-MAD, which also gave the vibrations, and relaxed with its cell in r²SCAN (our DFT code). The gap with vibrations is from one snapshot, so its difference from the gap at rest is noisy. A gap is at Γ. It passes over one filled level for every 20 anions, and up to as many empty ones that are spread over fewer than ten atoms. The optical permittivity is from r²SCAN in VASP.", "check_against_measurements": {"summary": "This method failed its check, against 20 barriers for holes by photoemission on MoS₂ and WS₂ of one or more layers. A change of insulator was 1.31 eV off (root mean square), where 0.5 was allowed and predicting no change gives 1.28. The values were 1.0 eV off, and the worst, one each of TiO₂ and ZnO, 2.5 eV. Three changes of channel on silica were 0.95 eV off, against 0.57. Six conduction edges by internal photoemission were from 0.4 eV too low to 1.4 eV too high. These figures are from before hydrogen was tethered to the anions in the melt. The channel's gap, which the barrier for electrons subtracts, is unchecked, as are the density, the permittivity and the bonds.", "properties": {}}, "caveats": ["By our own rule, a cell is partly crystallised if its cations' strongest Bragg peak is over half a perfect crystal's. Glassy ones have 0.15 to 0.4 of it, and some lie between.", "The hybrid's gaps of these glasses can miss those of real films by about 2 eV either way. Silica's is 9.9 eV against a measured 8.9 (Afanas'ev and Stesmans, 2000)."], "quench_ps": 13.8, "partly_crystallised": false, "density_g_cm3": 4.139, "optical_permittivity_zz": 2.949, "gap_ev": {"r2scan": 4.803, "hse06": 5.805, "dielectric_dependent_pbe0": 7.414, "dielectric_dependent_pbe0_with_vibrations": 7.343}, "cations": {"La": {"anions_around": 7.25, "median_bond_angstrom": 2.531}, "Si": {"anions_around": 4.0, "median_bond_angstrom": 1.627}}, "largest_force_left_ev_angstrom": 0.058, "structure_from_learned_potential": {"lattice_angstrom": [[11.751, 0.0, 0.0], [0.0, 11.751, 0.0], [0.0, 0.0, 11.751]], "sites_fractional": [["O", 0.5329, 0.5138, 0.7283], ["O", 0.975, 0.3365, 0.8285], ["O", 0.5604, 0.3935, 0.3628], ["Si", 0.6587, 0.4452, 0.4469], ["O", 0.3351, 0.3345, 0.0098], ["Si", 0.1194, 0.2023, 0.1643], ["Si", 0.3447, 0.6531, 0.5254], ["O", 0.0607, 0.6823, 0.3331], ["Si", 0.9642, 0.7386, 0.0111], ["O", 0.5823, 0.0559, 0.7004], ["O", 0.3796, 0.6696, 0.6612], ["O", 0.7676, 0.4912, 0.7001], ["O", 0.6378, 0.3445, 0.812], ["O", 0.8137, 0.1693, 0.7736], ["O", 0.6419, 0.5814, 0.4756], ["Si", 0.171, 0.7405, 0.3901], ["La", 0.1786, 0.0568, 0.7704], ["Si", 0.9179, 0.2191, 0.8596], ["O", 0.6512, 0.5986, 0.9404], ["Si", 0.2122, 0.3253, 0.9505], ["O", 0.2771, 0.7228, 0.3038], ["La", 0.6611, 0.17, 0.921], ["La", 0.4115, 0.3457, 0.4968], ["Si", 0.3947, 0.7958, 0.332], ["O", 0.081, 0.1907, 0.6522], ["O", 0.6592, 0.7541, 0.6383], ["O", 0.2495, 0.167, 0.1939], ["O", 0.3131, 0.4577, 0.6807], ["La", 0.6962, 0.2961, 0.2413], ["O", 0.1164, 0.2733, 0.0432], ["O", 0.3632, 0.0263, 0.6978], ["O", 0.526, 0.776, 0.0535], ["La", 0.1277, 0.3827, 0.7022], ["O", 0.4421, 0.1602, 0.3825], ["O", 0.7731, 0.4067, 0.3857], ["O", 0.3675, 0.9253, 0.309], ["Si", 0.8507, 0.0321, 0.7928], ["O", 0.1314, 0.5239, 0.1658], ["La", 0.5156, 0.439, 0.9595], ["O", 0.1594, 0.4489, 0.9199], ["O", 0.147, 0.8755, 0.4106], ["La", 0.7387, 0.7813, 0.8364], ["O", 0.8372, 0.9347, 0.7012], ["O", 0.8783, 0.6733, 0.762], ["O", 0.3744, 0.5705, 0.8705], ["Si", 0.7099, 0.6922, 0.524], ["Si", 0.1042, 0.3372, 0.3825], ["La", 0.2565, 0.6103, 0.0392], ["La", 0.9178, 0.0046, 0.064], ["O", 0.5812, 0.9875, 0.0305], ["O", 0.7776, 0.9915, 0.9029], ["O", 0.9496, 0.8317, 0.9096], ["Si", 0.0054, 0.1705, 0.5394], ["O", 0.5591, 0.2681, 0.0694], ["Si", 0.6588, 0.0011, 0.1521], ["Si", 0.8726, 0.5743, 0.6652], ["O", 0.2115, 0.2453, 0.8398], ["O", 0.4562, 0.5723, 0.1102], ["O", 0.0526, 0.643, 0.9675], ["O", 0.9244, 0.5544, 0.2241], ["O", 0.9765, 0.0822, 0.8466], ["O", 0.5474, 0.8521, 0.8446], ["O", 0.871, 0.2246, 0.9871], ["O", 0.2071, 0.687, 0.5141], ["Si", 0.5348, 0.6766, 0.1491], ["La", 0.2653, 0.0752, 0.3685], ["O", 0.9702, 0.8095, 0.1283], ["O", 0.8421, 0.6647, 0.0201], ["O", 0.7662, 0.4513, 0.0712], ["O", 0.7454, 0.8979, 0.1745], ["O", 0.224, 0.7981, 0.0571], ["Si", 0.7324, 0.5818, 0.0485], ["O", 0.7209, 0.788, 0.4272], ["La", 0.3985, 0.1442, 0.0573], ["O", 0.6745, 0.141, 0.3824], ["Si", 0.5521, 0.0773, 0.373], ["O", 0.0035, 0.5341, 0.6626], ["O", 0.4627, 0.1499, 0.8655], ["Si", 0.3969, 0.5497, 0.7372], ["O", 0.9257, 0.897, 0.4335], ["O", 0.5538, 0.0311, 0.2375], ["O", 0.071, 0.2975, 0.2539], ["O", 0.0901, 0.474, 0.3814], ["Si", 0.2423, 0.8969, 0.967], ["O", 0.6707, 0.6402, 0.1625], ["O", 0.3805, 0.9328, 0.9753], ["La", 0.8468, 0.7484, 0.2809], ["O", 0.0778, 0.0685, 0.4686], ["Si", 0.6432, 0.4285, 0.704], ["O", 0.8394, 0.6411, 0.5473], ["O", 0.1886, 0.0231, 0.9762], ["O", 0.499, 0.7367, 0.2672], ["O", 0.8815, 0.1235, 0.5534], ["O", 0.0385, 0.095, 0.1766], ["Si", 0.4632, 0.1243, 0.7267], ["La", 0.7545, 0.9879, 0.5162], ["Si", 0.0439, 0.9317, 0.4908], ["La", 0.9769, 0.4474, 0.0298], ["O", 0.0088, 0.2904, 0.4709], ["La", 0.4897, 0.8802, 0.6423], ["O", 0.4096, 0.7683, 0.471], ["O", 0.7368, 0.1112, 0.1268], ["O", 0.2245, 0.2864, 0.4242], ["O", 0.3779, 0.5391, 0.4669], ["O", 0.0719, 0.9025, 0.6229], ["Si", 0.0513, 0.5529, 0.2737], ["La", 0.0656, 0.7449, 0.7513], ["O", 0.433, 0.2334, 0.6522], ["O", 0.6255, 0.3837, 0.5728], ["Si", 0.5077, 0.8821, 0.9708], ["O", 0.5503, 0.9762, 0.4671], ["O", 0.2095, 0.8527, 0.8376]]}, "structure_after_r2scan": {"lattice_angstrom": [[12.192, -0.046, -0.218], [-0.046, 11.584, -0.124], [-0.218, -0.124, 11.506]], "sites_fractional": [["O", 0.5217, 0.5063, 0.7295], ["O", 0.9775, 0.3333, 0.8333], ["O", 0.5566, 0.3933, 0.3545], ["Si", 0.6484, 0.4498, 0.4452], ["O", 0.332, 0.338, 0.0163], ["Si", 0.1279, 0.198, 0.1577], ["Si", 0.3481, 0.6557, 0.5251], ["O", 0.0686, 0.6807, 0.3326], ["Si", 0.9577, 0.7385, 0.0197], ["O", 0.5718, 0.0678, 0.7212], ["O", 0.3868, 0.6735, 0.6633], ["O", 0.7544, 0.4965, 0.7029], ["O", 0.6367, 0.3436, 0.8122], ["O", 0.8176, 0.1654, 0.7731], ["O", 0.6279, 0.587, 0.4768], ["Si", 0.1786, 0.741, 0.3867], ["La", 0.1795, 0.0599, 0.7697], ["Si", 0.9196, 0.2162, 0.8643], ["O", 0.6523, 0.5946, 0.939], ["Si", 0.2137, 0.3286, 0.95], ["O", 0.2784, 0.7221, 0.2984], ["La", 0.6591, 0.1666, 0.912], ["La", 0.4119, 0.3481, 0.4896], ["Si", 0.3948, 0.795, 0.3293], ["O", 0.0715, 0.1888, 0.6554], ["O", 0.6602, 0.7654, 0.6334], ["O", 0.2539, 0.1688, 0.195], ["O", 0.3026, 0.4649, 0.6746], ["La", 0.6959, 0.3011, 0.2371], ["O", 0.1214, 0.2709, 0.0369], ["O", 0.3597, 0.034, 0.6943], ["O", 0.5339, 0.7735, 0.0574], ["La", 0.1207, 0.3873, 0.6991], ["O", 0.4425, 0.1548, 0.381], ["O", 0.7625, 0.4198, 0.39], ["O", 0.3701, 0.9259, 0.3044], ["Si", 0.8537, 0.0273, 0.7937], ["O", 0.1351, 0.5196, 0.1662], ["La", 0.5072, 0.4328, 0.9565], ["O", 0.1605, 0.4534, 0.9206], ["O", 0.1519, 0.8773, 0.4083], ["La", 0.7336, 0.7753, 0.8401], ["O", 0.844, 0.9319, 0.6942], ["O", 0.8708, 0.6739, 0.7642], ["O", 0.3727, 0.5711, 0.8731], ["Si", 0.7046, 0.6957, 0.5199], ["Si", 0.1118, 0.3333, 0.3828], ["La", 0.2573, 0.6086, 0.0445], ["La", 0.9059, 0.0063, 0.0755], ["O", 0.5849, 0.9853, 0.0254], ["O", 0.7771, 0.9882, 0.8991], ["O", 0.9405, 0.8342, 0.9191], ["Si", 0.005, 0.1698, 0.5331], ["O", 0.5614, 0.2703, 0.0699], ["Si", 0.6587, 0.9993, 0.1531], ["Si", 0.8609, 0.5717, 0.6653], ["O", 0.2136, 0.2525, 0.8318], ["O", 0.4573, 0.5689, 0.1092], ["O", 0.0425, 0.6435, 0.9744], ["O", 0.9359, 0.5418, 0.2271], ["O", 0.9756, 0.0779, 0.8539], ["O", 0.5499, 0.8417, 0.8419], ["O", 0.8753, 0.225, 0.9935], ["O", 0.2158, 0.6882, 0.5124], ["Si", 0.5373, 0.6723, 0.1526], ["La", 0.2661, 0.0715, 0.3689], ["O", 0.9685, 0.8112, 0.1404], ["O", 0.8369, 0.6671, 0.0323], ["O", 0.771, 0.4487, 0.0741], ["O", 0.7455, 0.8985, 0.1799], ["O", 0.2342, 0.8023, 0.0596], ["Si", 0.7317, 0.5777, 0.0508], ["O", 0.7234, 0.7863, 0.4183], ["La", 0.402, 0.1435, 0.0637], ["O", 0.67, 0.1438, 0.3827], ["Si", 0.5524, 0.0771, 0.3736], ["O", 0.9862, 0.5291, 0.664], ["O", 0.4548, 0.1668, 0.8727], ["Si", 0.3919, 0.5507, 0.737], ["O", 0.9329, 0.8893, 0.4249], ["O", 0.5551, 0.0256, 0.2353], ["O", 0.0775, 0.292, 0.2505], ["O", 0.1041, 0.4725, 0.3858], ["Si", 0.2527, 0.8994, 0.9672], ["O", 0.6679, 0.6322, 0.1673], ["O", 0.3887, 0.9223, 0.9663], ["La", 0.8537, 0.7365, 0.2841], ["O", 0.077, 0.0685, 0.4627], ["Si", 0.6348, 0.4299, 0.7049], ["O", 0.8274, 0.6386, 0.545], ["O", 0.2202, 0.0348, 0.9769], ["O", 0.4972, 0.7337, 0.271], ["O", 0.8832, 0.1266, 0.5338], ["O", 0.0524, 0.0865, 0.1647], ["Si", 0.4539, 0.1354, 0.7321], ["La", 0.7617, 0.9846, 0.5024], ["Si", 0.0479, 0.9298, 0.4841], ["La", 0.9775, 0.4426, 0.031], ["O", 0.0173, 0.2933, 0.4697], ["La", 0.4939, 0.8876, 0.6439], ["O", 0.4081, 0.7735, 0.472], ["O", 0.7338, 0.1119, 0.1291], ["O", 0.226, 0.2803, 0.4301], ["O", 0.3805, 0.542, 0.4611], ["O", 0.0729, 0.9034, 0.6198], ["Si", 0.0606, 0.5479, 0.2756], ["La", 0.0465, 0.7549, 0.7569], ["O", 0.4318, 0.2441, 0.653], ["O", 0.6173, 0.3847, 0.5698], ["Si", 0.5116, 0.8753, 0.9691], ["O", 0.5586, 0.9772, 0.4709], ["O", 0.1992, 0.8561, 0.8398]]}, "run_times": ["r²SCAN and HSE06 on the channel in our DFT code, 2 runs (3 to 12 atoms): 17 to 235 s each on 16 vCPUs (AMD EPYC, Intel Xeon).", "melt, quench and vibrations of the glass with PET-MAD, 6 runs (112 atoms): 1,949 to 2,708 s each on 4 vCPUs (AMD EPYC).", "r²SCAN relaxation of the glass in our DFT code, 6 runs (112 atoms): 209 to 543 s each on 16 vCPUs (AMD EPYC).", "levels of the glass in our DFT code, once with HSE06 and twice with dielectric-dependent PBE0, 6 runs (112 atoms): 307 to 638 s each on 16 vCPUs (AMD EPYC).", "melt and quench of the film with PET-MAD, 16 runs (152 atoms): 1,329 to 2,670 s each on 4 vCPUs (AMD EPYC, Intel Xeon).", "relaxation of the sheet on the film with PET-MAD and D3, 16 runs (188 atoms): 580 to 954 s each on 4 vCPUs (AMD EPYC).", "r²SCAN+rVV10 relaxation of the stack in our DFT code, 16 runs (188 atoms): 109 to 526 s each on 16 vCPUs (AMD EPYC, Intel Xeon)."]}